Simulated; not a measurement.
{"formula": "C2H5AgN2O5", "space_group": "P2_1", "property": "effective masses", "method": {"name": "r²SCAN+rVV10 without spin–orbit coupling or phonons, as the bare bands' conductivity masses, averaged over each edge's carriers at 300 K", "program": "The DFT code and BoltzTraP2 26.3.1", "known_error": "We have no test on bands as narrow as its holes', whose masses depend strongly on the functional, and whose real carriers often hop as small polarons, while in our tests the electrons' masses of 12 semiconductors were 8% off HSE06's."}, "notes": ["A carrier's mass is the harmonic mean over directions.", "The distance to the next band is the least at one k-point, among the states within 0.1 eV of the edge.", "Values are capped at 50 mₑ. A heavier mass is only rough, and the interpolation's noise can make it far too light.", "Coordinates of k are in the reciprocal axes of the conventional cell.", "The remaining notes are on the crystal's structure and ground state.", "r²SCAN+rVV10 puts Cu's and Ag's filled d levels too high, so such a compound's gap is typically 0.8 to 1.5 eV too narrow, and can close."], "structure": {"cell": {"a": 5.505, "b": 19.088, "c": 5.25, "beta": 99.97}, "sites": [["Ag", "2a", 0.1494, 0, 0.0994], ["Ag", "2a", 0.1959, 0.5343, 0.607], ["C", "2a", 0.3162, 0.09, 0.6126], ["C", "2a", 0.363, 0.4442, 0.1197], ["C", "2a", 0.4453, 0.9025, 0.7026], ["C", "2a", 0.4908, 0.6311, 0.2088], ["O", "2a", 0.0026, 0.8799, 0.3298], ["O", "2a", 0.0485, 0.6568, 0.8283], ["O", "2a", 0.109, 0.0815, 0.6768], ["O", "2a", 0.1557, 0.4529, 0.1838], ["O", "2a", 0.1627, 0.2285, 0.4452], ["O", "2a", 0.1768, 0.8066, 0.1023], ["O", "2a", 0.2235, 0.3114, 0.9428], ["O", "2a", 0.2384, 0.7296, 0.6143], ["O", "2a", 0.3852, 0.0642, 0.4148], ["O", "2a", 0.4327, 0.4706, 0.9233], ["N", "2a", -0.0138, 0.832, 0.1627], ["N", "2a", 0.0406, 0.7056, 0.6655], ["N", "2a", 0.4019, 0.1747, 0.9755], ["N", "2a", 0.4448, 0.3564, 0.473], ["H", "2a", 0.2649, 0.1496, 0.0525], ["H", "2a", 0.3094, 0.3809, 0.5549], ["H", "2a", 0.3187, 0.2191, 0.8891], ["H", "2a", 0.3209, 0.9392, 0.5852], ["H", "2a", 0.3579, 0.3144, 0.3743], ["H", "2a", 0.336, 0.8708, 0.8129], ["H", "2a", 0.3616, 0.5942, 0.0993], ["H", "2a", 0.3866, 0.6645, 0.3193], ["H", "2a", 0.4208, 0.8377, 0.3795], ["H", "2a", 0.4632, 0.6913, 0.8728]], "relaxed_in": "r²SCAN+rVV10", "starting_structure": "a measured one from the Crystallography Open Database"}, "values": {"electron_mass_mₑ": 2.3, "electron_masses_by_direction_mₑ": {"at 3° from the normal to the bc plane": 1.8, "along b": 2.0, "at 3° from c": 4.7}, "electron_density_of_states_mass_mₑ": 2.4, "effective_density_of_conduction_states_at_300_K_per_cm3": 9.4e+19, "conduction_bottom_at": "Γ", "distance_to_the_next_conduction_band_eV": 0.0, "hole_mass_mₑ": 3.2, "hole_masses_by_direction_mₑ": {"at 2° from a": 1.2, "at 2° from the normal to the ab plane": 9.0, "along b": "over 50"}, "hole_density_of_states_mass_mₑ": 6.0, "effective_density_of_valence_states_at_300_K_per_cm3": 3.7e+20, "valence_top_at": "zone-boundary point k = (0.5, 0, −0.5)", "distance_to_the_next_valence_band_eV": 0.0}, "ground_state": {"method": "r²SCAN+rVV10", "program": "dft", "energy_above_hull_meV_per_atom": 376, "magnetic_order": "none"}, "notes_on_the_results": {"notes": ["Holes, whose edge lies at the zone-boundary point k = (0.5, 0, −0.5): 1.20 mₑ at 2° from a, 9.00 at 2° from the normal to the ab plane and 16000 along b, with a harmonic mean of 3.18. Their density-of-states mass, with all bands and valleys, is 6.04 mₑ. Two bands meet at the edge, to within 5 meV."]}, "run_times": {"this_property": ["r²SCAN+rVV10 single point with band energies, 7 runs (60 atoms, 20 k-points): from 14 s (bands at 1 k-point) to 3.5 min (bands at 320 k-points) on 16 vCPUs (AMD EPYC), summing to 13 min.", "BoltzTraP2, band interpolation and Boltzmann transport (60 atoms, 6 bands, 647 irreducible k-points): 16 s on 4 vCPUs (Intel Xeon).", "Together these used 3.5 vCPU-hours."]}}